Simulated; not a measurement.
{"material": "GaN with Sc on 16.7% of the cation sites, as a (0001) film at -3% biaxial strain", "series": ["GaN with n Sc on cation sites, in a cell of 48 formula units, as a film at -3% strain: the number n changes", "GaN with 8 Sc on cation sites, in a cell of 48 formula units, as a film: the strain changes", "GaN with 8 X on cation sites, in a cell of 48 formula units, as a film at -3% strain: the element X changes"], "method": "Plane-wave PAW DFT in our DFT code, with static nuclei, in a neutral periodic cell of 48 formula units, Ga40Sc8N48. Structures were searched with the learned potential PET-MAD, which also proposed the steps, and relaxed on r²SCAN+rVV10's forces at the k-point (¼, ¼, ¼). Values in r²SCAN, PBEsol and LDA are each relaxed again in that functional, on its own lattice, and HSE06's are single points on the r²SCAN+rVV10 structures. Energies, gaps and charges are taken on four k-points that include Γ, after a search for lower electronic states, which also tries spin in the main method, and in the others if the gap is narrow. A gap is between the last filled and the first empty level there, a defect's included. The smooth cutoff is centred at 570 eV, or 510 eV in HSE06. The film is a bulk cell with no surfaces, whose plane is held at this strain from the same composition's stress-free wurtzite phase (positive is tensile). Its height is free. The cations are in one fixed quasi-random arrangement. Coordinations are Hoppe's effective ones, with their weighted bond lengths. The layered structure is the wurtzite's own cell, relaxed with each column's mean buckling held at zero, so it needn't be a minimum. Two cells' levels are lined up by the mean electrostatic potential at their N atoms. There is no vibrational, surface or interface energy.", "known_errors": ["The checks against measurements give mean differences, for r²SCAN+rVV10 unless another method is named. Our marks were set beforehand. A value's is in brackets, and changes between compositions or stresses have to be within 50% of their size, with 80% going the right way.", "The lattice constant a, against AlScN and GaScN films: 0.8% off on 13 values (mark 1%); the changes are 31% off; 9 of 9 go the right way. This met our marks.", "The ratio c/a, against AlScN, AlBN, GaScN and ZnMgO films: 0.9% off on 20 values (mark 1.5%); the changes are 33% off; 12 of 12 go the right way. This met our marks.", "The HSE06 gap, against AlScN, AlBN, AlYN and ZnMgO films: 12% off on 13 values (mark 10%); the changes are 39% off; 7 of 8 go the right way. This missed our marks.", "The dopant's share past which rock salt is lower than wurtzite, against where it first appears in films: 33% off on 4 values (mark 25%). This missed our marks. It's 49% against 35 to 40% in AlScN, 37% against 58% in ZnMgO, and 19% against 30% in AlCrN.", "Other dopants weren't checked, nor the effects of vacancies or strain.", "VASP's r²SCAN+rVV10 differs by 1% on 7 energies (of 339 meV per formula unit on average).", "In undoped crystals, on 33 energies (of 350 meV per formula unit on average), the differences from the RPA are 3% for r²SCAN+rVV10, 5% for r²SCAN, 9% for PBEsol, 6% for LDA and 4% for HSE06.", "A doped cell's stress-free phases are searched twice, the second time harder. So a lower form may remain.", "Another quasi-random arrangement of the dopants changed 36 energies between phases by 5% on average, and 27 meV per formula unit at most."], "energy_over_the_wurtzite_phase_meV_per_formula_unit": {"layered hexagonal (held flat)": {"r²SCAN+rVV10": 604.7, "r²SCAN": 582.0, "PBEsol": 569.2, "LDA": 601.5, "HSE06": 587.1, "methods_agree_on_the_sign": "yes"}}, "lowest_of_these": {"r²SCAN+rVV10": "wurtzite", "r²SCAN": "wurtzite", "PBEsol": "wurtzite", "LDA": "wurtzite", "HSE06": "wurtzite"}, "changes": {"from": "GaN with Sc on 16.7% of the cation sites, as a (0001) film at 0% biaxial strain", "the layered hexagonal (held flat) phase's energy over the wurtzite phase's, in meV per formula unit": {"r²SCAN+rVV10": 155.7, "r²SCAN": 136.1, "PBEsol": 144.3, "LDA": 157.9, "HSE06": 133.7, "methods_agree_on_the_sign": "yes"}, "the wurtzite phase's gap, in eV": {"r²SCAN+rVV10": 0.15, "r²SCAN": 0.15, "PBEsol": 0.13, "LDA": 0.12, "HSE06": 0.18, "methods_agree_on_the_sign": "yes"}, "the wurtzite phase's last filled and first empty levels, in eV": {"HSE06": [-0.02, 0.15]}}, "phases": {"wurtzite": {"search": "PET-MAD relaxed 17 starts, of which 17 kept this phase, and r²SCAN+rVV10 refined 1.", "r²SCAN+rVV10": {"a_A": 3.138, "c_A": 5.309, "c_over_a": 1.692, "mean_u": 0.3704, "least_and_most_buckling_of_a_column_A": [0.57, 0.73], "volume_per_cation_site_A3": 22.64, "by_element": {"Ga": {"coordination": 4.0, "bond_A": 1.926, "bader_charge_e": 1.66}, "Sc": {"coordination": 4.0, "bond_A": 2.042, "bader_charge_e": 1.88}, "N": {"coordination": 3.9, "bond_A": 1.94, "bader_charge_e": -1.7}}, "mean_stress_in_the_plane_GPa": -12.3}, "r²SCAN": {"a_A": 3.145, "c_A": 5.318}, "PBEsol": {"a_A": 3.141, "c_A": 5.318}, "LDA": {"a_A": 3.112, "c_A": 5.272}, "gap_eV": {"r²SCAN+rVV10": 2.86, "r²SCAN": 2.86, "PBEsol": 2.39, "LDA": 2.61, "HSE06": 3.74}}, "layered hexagonal (held flat)": {"r²SCAN+rVV10": {"a_A": 3.138, "c_A": 5.739, "c_over_a": 1.829, "mean_u": 0.5, "least_and_most_buckling_of_a_column_A": [0.0, 0.0], "volume_per_cation_site_A3": 24.47, "by_element": {"Ga": {"coordination": 3.2, "bond_A": 1.847, "bader_charge_e": 1.63}, "Sc": {"coordination": 4.0, "bond_A": 2.056, "bader_charge_e": 1.91}, "N": {"coordination": 3.1, "bond_A": 1.869, "bader_charge_e": -1.68}}, "mean_stress_in_the_plane_GPa": -17.5}, "r²SCAN": {"a_A": 3.145, "c_A": 5.823}, "PBEsol": {"a_A": 3.141, "c_A": 5.788}, "LDA": {"a_A": 3.112, "c_A": 5.698}, "gap_eV": {"r²SCAN+rVV10": 1.95, "r²SCAN": 2.01, "PBEsol": 1.58, "LDA": 1.7, "HSE06": 2.72}, "last_filled_and_first_empty_levels'_shifts_from_the_wurtzite_phase_eV": {"HSE06": [0.38, -0.64]}}}, "r²SCAN+rVV10_structure_of_the_wurtzite_phase": {"cell_A": [[9.414, 0.0, 0.0], [0.0, 10.87, 0.0], [0.0, 0.0, 10.619]], "fractional_positions": {"Ga": "0.0004 0.0006 0.9995; 0.1650 0.2486 0.9993; 0.9992 0.1647 0.2490; 0.1636 0.4126 0.2481; 0.9975 0.0001 0.4994; 0.1627 0.2498 0.4987; 0.9992 0.1667 0.7495; 0.1646 0.4134 0.7523; 0.0027 0.5013 0.9973; 0.1624 0.7522 0.0011; 0.0004 0.6691 0.2489; 0.1630 0.9202 0.2472; 0.9983 0.5001 0.5033; 0.1608 0.7529 0.4989; 0.9987 0.6670 0.7492; 0.1618 0.9191 0.7524; 0.3312 0.9999 0.9994; 0.4998 0.2501 0.0028; 0.3312 0.1691 0.2469; 0.5032 0.4105 0.2482; 0.5026 0.2474 0.4959; 0.3316 0.1644 0.7516; 0.3311 0.4960 0.0066; 0.4997 0.7505 0.9985; 0.5000 0.9210 0.2510; 0.5039 0.7518 0.5038; 0.5010 0.9189 0.7501; 0.8338 0.2508 0.9961; 0.6685 0.1643 0.2528; 0.6705 0.9987 0.4997; 0.8341 0.2495 0.5031; 0.6680 0.1654 0.7461; 0.8367 0.4173 0.7507; 0.6668 0.5004 0.9988; 0.8375 0.7498 0.9967; 0.8366 0.9176 0.2520; 0.6705 0.4997 0.5051; 0.8346 0.7493 0.5031; 0.6705 0.6692 0.7502; 0.8366 0.9162 0.7474", "Sc": "0.3323 0.0014 0.4998; 0.5024 0.4100 0.7536; 0.3302 0.6693 0.2450; 0.3324 0.4971 0.4957; 0.3299 0.6702 0.7539; 0.6680 0.0010 0.0002; 0.8365 0.4138 0.2508; 0.6681 0.6707 0.2508", "N": "0.9986 0.0020 0.1833; 0.1631 0.2479 0.1827; 0.9977 0.1653 0.4343; 0.1538 0.4122 0.4302; 0.9993 0.0028 0.6833; 0.1658 0.2482 0.6845; 0.9996 0.1661 0.9332; 0.1664 0.4143 0.9360; 0.0085 0.5058 0.1793; 0.1566 0.7580 0.1817; 0.9982 0.6646 0.4343; 0.1570 0.9156 0.4293; 0.0024 0.5002 0.6874; 0.1557 0.7571 0.6815; 0.0016 0.6658 0.9321; 0.1653 0.9176 0.9362; 0.3320 0.0021 0.1856; 0.5023 0.2444 0.1859; 0.3314 0.1765 0.4289; 0.5130 0.4121 0.4319; 0.3305 0.9982 0.6945; 0.4987 0.2371 0.6779; 0.3332 0.1674 0.9366; 0.4982 0.4168 0.9471; 0.3334 0.4880 0.1900; 0.5006 0.7612 0.1785; 0.3330 0.6766 0.4413; 0.5085 0.9145 0.4335; 0.3278 0.4959 0.6883; 0.5081 0.7547 0.6857; 0.3304 0.6640 0.9511; 0.4923 0.9140 0.9318; 0.6688 0.9996 0.1949; 0.8331 0.2406 0.1790; 0.6702 0.1650 0.4366; 0.8341 0.4157 0.4461; 0.6694 0.9991 0.6854; 0.8341 0.2508 0.6866; 0.6654 0.1759 0.9284; 0.8352 0.4183 0.9357; 0.6622 0.4976 0.1797; 0.8419 0.7556 0.1794; 0.6680 0.6654 0.4460; 0.8346 0.9142 0.4365; 0.6743 0.5038 0.6875; 0.8354 0.7507 0.6859; 0.6677 0.6677 0.9354; 0.8419 0.9134 0.9294"}}, "run_times": ["one phase's search with PET-MAD, and its r²SCAN+rVV10 relaxations in our DFT code (96 atoms): 117 s on 4 vCPUs (AMD EPYC).", "one phase's search with PET-MAD, and its r²SCAN+rVV10 relaxations in our DFT code (96 atoms): 120 s on 8 vCPUs (AMD EPYC).", "one phase's r²SCAN+rVV10 relaxations in our DFT code as a clamped film, with starts and steps from PET-MAD (96 atoms): 141 s on 8 vCPUs (AMD EPYC).", "one route's r²SCAN+rVV10 relaxations and elastic bands in our DFT code, with starts and steps from PET-MAD (96 atoms): 1,066 s on 8 vCPUs (AMD EPYC).", "r²SCAN+rVV10 single points in our DFT code, with a search for lower electronic states and Bader charges (96 atoms): 588 s on 8 vCPUs (AMD EPYC).", "the phases, bands and saddle relaxed again in r²SCAN, in our DFT code, with steps from PET-MAD (96 atoms): 961 s on 8 vCPUs (AMD EPYC).", "r²SCAN single points in our DFT code, with a search for lower electronic states (96 atoms): 874 s on 8 vCPUs (Intel Xeon).", "the phases, bands and saddle relaxed again in PBEsol, in our DFT code, with steps from PET-MAD (96 atoms): 458 s on 8 vCPUs (AMD EPYC).", "PBEsol single points in our DFT code, with a search for lower electronic states (96 atoms): 67 s on 8 vCPUs (AMD EPYC).", "the phases, bands and saddle relaxed again in LDA, in our DFT code, with steps from PET-MAD (96 atoms): 893 s on 8 vCPUs (Intel Xeon).", "LDA single points in our DFT code, with a search for lower electronic states (96 atoms): 151 s on 8 vCPUs (Intel Xeon).", "HSE06 single points in our DFT code, with a search for lower electronic states (96 atoms): 718 s on 16 vCPUs (AMD EPYC)."]}